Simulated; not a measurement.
{"formula": "Y5Mo2O12", "space_group": "C2", "property": "lattice thermal conductivity", "of": {"temperature_K": 300}, "method": {"name": "harmonic phonons by finite displacements in r²SCAN+U", "program": "Our DFT code for the forces and phonopy 4.13 for the interpolation, with our own scripts for the force constants and sums", "known_error": "In our tests of r²SCAN, 11 of 136 crystals with a measured structure had an imaginary mode, and in 7 crystals whose lowest mode was at 20i to 73i cm⁻¹, VASP's lay within 9 cm⁻¹ of it."}, "notes": ["Wavevectors q are in the reciprocal axes of the conventional cell.", "The remaining notes are on the crystal's structure and ground state.", "The gap in r²SCAN+U may be too narrow, but a U on Mo or W can also open a gap in a crystal that is really a metal.", "r²SCAN+U can choose the wrong magnetic order, or give one to a crystal that really has none.", "With a U, an order of the d orbitals can distort a crystal far more than it really does."], "caution": "Some of these results are doubtful; see the notes after them.", "structure": {"cell": {"a": 12.268, "b": 5.753, "c": 7.484, "beta": 107.96}, "sites": [["Y", "2a", 0, 0, 0], ["Y", "4c", 0.1864, 0.5042, 0.3231], ["Y", "4c", 0.1949, 0.4998, 0.861], ["Mo", "2b", 0, 0.2381, 0.5], ["Mo", "2b", 0, 0.7938, 0.5], ["O", "4c", 0.0003, 0.0137, 0.2972], ["O", "4c", 0.0004, 0.5124, 0.6831], ["O", "4c", 0.1535, 0.7502, 0.0728], ["O", "4c", 0.1562, 0.2539, 0.0774], ["O", "4c", 0.1589, 0.7503, 0.5816], ["O", "4c", 0.1684, 0.2654, 0.5835]], "relaxed_in": "r²SCAN+U (U = 2.7 eV on Mo)", "starting_structure": "a measured one from the Crystallography Open Database"}, "values": {"conductivity_W_per_m_K": null}, "ground_state": {"method": "r²SCAN+U", "program": "our DFT code", "energy_above_hull_meV_per_atom": 0, "magnetic_order": "ferromagnetic"}, "notes_on_the_results": {"notes": ["No conductivity was calculated, since the Boltzmann equation needs every phonon to be real.", "There are imaginary modes at 6 of the 6 wavevectors that were calculated. The lowest calculated mode is 237i cm⁻¹ at q = (1/2, 1/2, 0). It has 53% of its kinetic energy on O and 44% on Mo. O moves furthest. So the crystal would distort at 0 K, unless zero-point motion prevents it. Heat can make such a structure stable, which harmonic phonons can't show.", "Its d or f orbitals are ordered, and how its modes split depends on which of their states the search found.", "The remaining notes are on the crystal's structure and ground state.", "The crystal's relaxation began in space group C2/m with 19 atoms in the primitive cell, and didn't keep that symmetry."]}, "run_times": {"this_property": ["Our DFT code, r²SCAN+U single point, 265 runs (spin-polarised): from 22 s (19 atoms, 120 k-points) to 3.4 min (38 atoms, 60 k-points) on 16 vCPUs, summing to 5.6 h.", "Our DFT code, PBEsol+U single point, 5 runs (19 atoms, spin-polarised): from 12 s (30 k-points, light settings) to 64 s (180 k-points) on 4 vCPUs, summing to 2.1 min.", "Our DFT code, PBEsol+U search for the lowest filling of the orbitals, 2 runs (19 atoms, spin-polarised, light settings): 12 s (15 k-points) and 52 s (12 k-points) on 4 vCPUs (Intel Xeon).", "Our DFT code, PBEsol+U relaxation (19 atoms, 36 k-points, spin-polarised, 7 steps): 46 s on 4 vCPUs (Intel Xeon Platinum 8488C).", "Our DFT code, PBEsol+U single point with band energies, 3 runs (19 atoms, 180 k-points, spin-polarised): from 42 s (bands at 22 k-points) to 79 s (bands at 107 k-points) on 4 vCPUs (AMD EPYC), summing to 3.0 min.", "Our DFT code, PBEsol+U DFPT permittivity and Born charges with their ground state (19 atoms, 120 k-points, 240-point k-mesh for the field's response in a reduced basis, spin-polarised): 8.2 min on 16 vCPUs (AMD EPYC).", "phonopy, phonon spectrum and thermal properties from given force constants (19 atoms): 8 s on 4 vCPUs (AMD EPYC).", "phonopy, phonon density of states from given force constants (19 atoms): 4 s on 4 vCPUs (AMD EPYC).", "Together these used 93 vCPU-hours."]}}